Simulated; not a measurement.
{"formula": "Rb2Mn(SO4)2·6H2O", "space_group": "P2_1/c", "property": "band gap and magnetic moments under pressure", "method": {"name": "r²SCAN+U (U = 1.7 eV on Mn), from cells of slightly less and more volume with the shape and atoms relaxed, at 0 K", "program": "dft", "known_error": "In our tests of r²SCAN on nine mostly stiff crystals without moments, the gap's dE/d ln V was on average 1.0 eV from the measured one and its dE/dP 7 meV per GPa, though a soft crystal's error per GPa can be many times that, and those tests say nothing of a magnet's slopes."}, "notes": ["The remaining notes are on the crystal's structure and ground state.", "In our tests on oxides of divalent Mn or Ni, the gap in r²SCAN with a U was mostly too narrow, by up to 1.8 eV.", "r²SCAN+U can choose the wrong magnetic order, or give one to a crystal that really has none."], "caution": "Some of these results are doubtful; see the notes after them.", "values": {"gap_slope_with_pressure_meV_per_GPa": 4.0, "gap_slope_with_log_volume_eV": -0.1, "least_direct_gap_slope_with_log_volume_eV": -0.18, "log_moment_slope_with_log_volume": 0.0, "hydrostatic_bulk_modulus_GPa": 24.8}, "structure": {"cell": {"a": 6.265, "b": 12.537, "c": 9.226, "beta": 105.67}, "sites": [["Rb", "4e", 0.3472, 0.1507, 0.6337], ["Mn", "2a", 0, 0, 0], ["H", "4e", 0.0168, 0.6913, 0.6542], ["H", "4e", 0.0781, 0.6024, 0.7788], ["H", "4e", 0.0921, 0.1285, 0.2515], ["H", "4e", 0.3227, 0.0961, 0.2233], ["H", "4e", 0.3316, 0.6478, 0.5242], ["H", "4e", 0.349, 0.5649, 0.4015], ["S", "4e", 0.272, 0.6363, 0.0948], ["O", "4e", 0.0172, 0.1177, 0.823], ["O", "4e", 0.0594, 0.6745, 0.1192], ["O", "4e", 0.1683, 0.1157, 0.1735], ["O", "4e", 0.2298, 0.572, 0.9559], ["O", "4e", 0.3086, 0.572, 0.4966], ["O", "4e", 0.3918, 0.5689, 0.224], ["O", "4e", 0.4148, 0.7291, 0.0852]], "relaxed_in": "r²SCAN+U (U = 1.7 eV on Mn)", "starting_structure": "a measured one from the Crystallography Open Database"}, "ground_state": {"method": "r²SCAN+U", "program": "dft", "energy_above_hull_meV_per_atom": 0, "band_gap_eV": 4.17, "magnetic_order": "ferromagnetic", "kind_of_order_is_decided_in_this_method": false}, "notes_on_the_results": {"notes": ["With 2% less and more volume (steps of 0.02 in ln V), and the shape and atoms relaxed, in the same magnetic order, the pressure changes by +0.52 and −0.47 GPa, which is a bulk modulus of 24.8 GPa. Each 1% of volume changes a by 0.34%, b by 0.29% and c by 0.30%, and the angles too.", "The r²SCAN+U gap changes by +4 meV when squeezed and by 0 meV when stretched, so dE/d ln V is −0.10 eV and dE/dP is 4.0 meV per GPa. The two sides differ, so that slope is rough.", "The least direct gap changes by +5 meV when squeezed and by −2 meV when stretched, so its dE/d ln V is −0.18 eV and its dE/dP is 7.1 meV per GPa. The two sides differ, so that slope is rough.", "The integral of the spin density's size, which is 0.16 μB per atom, changes by 0.00% when squeezed and by 0.00% when stretched, so d ln m/d ln V is 0.00. The net moment doesn't change.", "A slope of under 1 eV in the volume is within the method's error, so even its sign is unsure.", "The remaining notes are on the crystal's structure and ground state.", "The magnetic order is undecided, since the lowest states are too close to rank with confidence.", "The gap depends on the order: in r²SCAN+U and on the same k-points, another state, with opposed spins and no net moment, has a gap that is 0.07 eV wider."]}, "run_times": {"this_property": ["r²SCAN+U relaxation in a fixed cell, 9 runs (62 atoms, 63 k-points, spin-polarised): from 52 s (2 steps) to 2.3 min (6 steps) on 16 vCPUs (AMD EPYC), summing to 15 min.", "r²SCAN+U single point with band energies, 3 runs (62 atoms, 63 k-points, bands at 35 k-points, spin-polarised): 55 to 67 s each on 16 vCPUs (AMD EPYC), summing to 3.0 min.", "Together these used 4.7 vCPU-hours."]}}